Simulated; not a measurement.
{"formula": "Ba2Pt2GaSn3", "space_group": "Cm", "property": "Bader charges", "method": {"name": "r²SCAN, with Bader's analysis of the density", "program": "our DFT code", "known_error": "In our tests on over 100 crystals, our DFT code's and VASP's mean charges of an element differed by 0.01 e in the median, and by about 0.3 e at most, in perchlorates, where our DFT code's match a calculation with all the electrons."}, "notes": ["Sites are numbered by element in the order of the structure's list, and are given only where an element's atoms differ by 0.05 e or more.", "A Bader charge is not an oxidation state: in a salt it's usually smaller, and in an alloy it also counts how the atoms share the space.", "Our own script averages the atoms' charges, and gives any maximum of the density on a bond between two like atoms of a non-metal or metalloid to those atoms.", "Electrons between the atoms, as in an electride, count as an atom's unless the density has a maximum there.", "The values leave out spin–orbit coupling."], "structure": {"cell": {"a": 12.766, "b": 4.385, "c": 7.606, "beta": 90.57}, "sites": [["Ba", "2a", 0, 0, 0], ["Ba", "2a", 0.1088, 0, 0.511], ["Pt", "2a", 0.2662, 0, 0.9826], ["Pt", "2a", 0.8291, 0, 0.4973], ["Ga", "2a", 0.7343, 0, 0.8005], ["Sn", "2a", 0.3811, 0, 0.2949], ["Sn", "2a", 0.3907, 0, 0.6939], ["Sn", "2a", 0.7105, 0, 0.1846]], "relaxed_in": "r²SCAN", "starting_structure": "a calculated one from the Open Quantum Materials Database"}, "values": {"mean_charges_e": {"Ba": 1.25, "Pt": -1.39, "Ga": 0.14, "Sn": 0.05}, "charges_of_unlike_sites_e": {"Sn1": 0.09, "Sn2": 0.03, "Sn3": 0.03}, "mean_basin_volumes_Å3": {"Ba": 28.2, "Pt": 26.7, "Ga": 20.7, "Sn": 27.4}}, "ground_state": {"method": "r²SCAN", "program": "our DFT code", "energy_above_hull_meV_per_atom": 17, "magnetic_order": "none"}, "run_times": {"this_property": ["Our DFT code, r²SCAN single point with Bader charges (8 atoms, 432 k-points): 24 s on 16 vCPUs (AMD EPYC)."]}}